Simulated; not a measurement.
{"formula": "Sr2Mn(BO3)2", "space_group": "C2/m", "property": "lattice thermal conductivity", "of": {"temperature_K": 600}, "method": {"name": "the phonons' Boltzmann equation with three-phonon, four-phonon and isotope scattering but none by spins, and wave-like tunnelling between branches, on forces from r²SCAN+U", "program": "The DFT code, phono3py 4.13 and FourPhonon 1.3, with our own scripts for the force constants", "known_error": "In our test of r²SCAN near 300 K on 7 crystals with such strongly damped phonons, it was typically a factor of 1.4 from the measured value, and mostly too low. None of those was a metal or a magnet, or held hydrogen."}, "notes": ["The crystal is taken as perfectly ordered, and any mixing of its elements on one kind of site, as in a solid solution, would usually lower the conductivity, and greatly if their masses differ widely.", "The conductivity is a mean over directions, for the perfect lattice as it is at 0 K, whether or not that survives to this temperature.", "The force constants were fitted to the forces in 64 randomly displaced supercells, with Born charges found by perturbation theory with PBEsol+U, on the crystal as relaxed in that, with a U of 3.9 eV on Mn.", "The strongest bonds set the cubic forces' share, which says little of a loosely held atom.", "The carriers' medians are weighted by the heat that each mode carries, and that of the free path needn't be the product of the other two. These medians follow whichever modes still carry the heat, so more scattering can raise them.", "Branches are counted from the lowest at each wavevector.", "The phonons' mesh has 810 wavevectors, and a listed mode's share of the heat is that of all its equivalent wavevectors together. The modes nearest Γ also stand for the longer waves that the mesh misses, so their shares, and those of the lowest frequencies, depend on the mesh. The four-phonon rates are sampled at random, so the lifetime and share of a mode that is scattered mostly that way can be far off.", "Tunnelling between branches is in the conductivity, and is left out of the shares of the heat and of the medians.", "An element's sites are numbered in the order in which the structure lists them.", "The heat capacity and the diffusivity too are the vibrations' alone.", "Wavevectors q are in the reciprocal axes of the conventional cell.", "The remaining notes are on the crystal's structure and ground state.", "In our tests on oxides of divalent Mn or Ni, the gap in r²SCAN with a U was mostly too narrow, by up to 1.8 eV.", "r²SCAN+U can choose the wrong magnetic order, or give one to a crystal that really has none."], "caution": "Some of these results are doubtful; see the notes after them.", "structure": {"cell": {"a": 9.175, "b": 5.186, "c": 6.234, "beta": 118.79}, "sites": [["Sr", "4i", 0.2074, 0, 0.6875], ["Mn", "2a", 0, 0, 0], ["B", "4i", 0.4449, 0, 0.2434], ["O", "4i", 0.2765, 0, 0.1573], ["O", "8j", 0.0322, 0.2708, 0.283]], "relaxed_in": "r²SCAN+U (U = 1.7 eV on Mn)", "starting_structure": "a calculated one from the Open Quantum Materials Database"}, "values": {"conductivity_W_per_m_K": 1.7, "conductivity_by_axis_W_per_m_K": {"a": 1.8, "b": 1.8, "c": 1.6}, "principal_conductivities_W_per_m_K": [1.5, 1.8, 1.8], "isotopically_pure_conductivity_W_per_m_K": 1.7, "conductivity_in_100_nm_grains_W_per_m_K": 1.6, "conductivity_by_axis_within_one_100_nm_grain_W_per_m_K": {"a": 1.7, "b": 1.6, "c": 1.5}, "frequency_below_which_heat_is_carried_in_100_nm_grains_cm-1": {"50%": 76, "90%": 299}, "percent_of_heat_by_the_lowest_three_branches_in_100_nm_grains": 65, "lattice_thermal_diffusivity_mm2_per_s": 0.55, "isochoric_heat_capacity_MJ_per_m3_K": 3.06, "heat_carriers": {"median_free_path_nm": 5.3, "median_speed_km_per_s": 2.9, "median_lifetime_ps": 1.6, "percent_of_heat_capacity_that_carries_half_the_heat": 0.98}, "frequency_below_which_heat_is_carried_cm-1": {"50%": 70, "90%": 277}, "percent_of_heat_by_frequency_cm-1": {"0 to 100": 66, "100 to 200": 17, "200 to 300": 8, "300 to 400": 3, "400 to 500": 0, "500 to 600": 1, "600 to 700": 1, "over 700": 4}, "percent_of_heat_by_branch": {"1": 26, "2": 21, "3": 22, "4": 2, "5": 3, "6": 2, "7 to 33": 24}, "modes_that_carry_the_most_heat": [{"branch": 3, "at": "q = (0, 0, 1/9)", "equivalent_wavevectors": 2, "frequency_cm-1": 37, "speed_km_per_s": 5.4, "lifetime_ps": 8.8, "percent_of_heat": 2.7}, {"branch": 3, "at": "q = (0, 1/9, 0)", "equivalent_wavevectors": 2, "frequency_cm-1": 53, "speed_km_per_s": 7.0, "lifetime_ps": 4.4, "percent_of_heat": 2.7}, {"branch": 3, "at": "q = (0, 1/9, 1/9)", "equivalent_wavevectors": 4, "frequency_cm-1": 58, "speed_km_per_s": 6.2, "lifetime_ps": 2.9, "percent_of_heat": 2.3}, {"branch": 2, "at": "q = (0, 1/9, 1/9)", "equivalent_wavevectors": 4, "frequency_cm-1": 35, "speed_km_per_s": 3.5, "lifetime_ps": 7.8, "percent_of_heat": 2.0}, {"branch": 2, "at": "q = (0, 0, 1/9)", "equivalent_wavevectors": 2, "frequency_cm-1": 20, "speed_km_per_s": 3.0, "lifetime_ps": 19, "percent_of_heat": 1.9}, {"branch": 3, "at": "q = (1/5, 0, −1/9)", "equivalent_wavevectors": 2, "frequency_cm-1": 50, "speed_km_per_s": 6.5, "lifetime_ps": 3.2, "percent_of_heat": 1.6}, {"branch": 1, "at": "q = (1/5, 0, 0)", "equivalent_wavevectors": 2, "frequency_cm-1": 26, "speed_km_per_s": 3.2, "lifetime_ps": 13, "percent_of_heat": 1.6}, {"branch": 1, "at": "q = (1/5, 1/9, −1/9)", "equivalent_wavevectors": 4, "frequency_cm-1": 31, "speed_km_per_s": 3.3, "lifetime_ps": 7.2, "percent_of_heat": 1.6}], "heat_capacity_weighted_anharmonic_linewidth_percent_of_frequency": 6.0, "cubic_forces_at_classical_thermal_displacements_percent_of_harmonic": 20, "four_phonon_percent_of_heat_carrying_phonons_scattering": 18, "tunnelling_percent_of_conductivity": 29}, "ground_state": {"method": "r²SCAN+U", "program": "dft", "energy_above_hull_meV_per_atom": 0, "magnetic_order": "antiferromagnetic"}, "notes_on_the_results": {"notes": ["The direction of the lowest principal value lies 3° from the normal to a and b.", "The forces are those of the antiferromagnetic state that was calculated, at 0 K. Its spins then have less symmetry than the crystal, so the fit averages the force constants over their domains, and misses the harmonic forces by 0.5%. Heat that the spins carry is left out, and so is their scattering of phonons. That scattering would lower the lattice's part, above all where the spins are disordered. In our test at 300 K, MnF₂, MnO and MnTe, and NiO and Fe₂O₃ with a U, came out at 0.7 to 1.4 times their measured conductivities, but Cr₂O₃ at 3.4 times.", "The conductivity would be 18% higher without four-phonon scattering, and unchanged in the relaxation-time approximation.", "Our own correction for the longest sound waves, which phono3py's mesh samples poorly, gives 9% of the conductivity.", "The grains' walls are taken to scatter every phonon. The conductivity in grains includes 0.48 W/(m K) of tunnelling, which was calculated again with the walls' scattering added to the modes' widths. The values by axis within one grain include tunnelling.", "Tunnelling isn't calculated again for the mean values without four-phonon scattering and with one isotope of each element, but is held at 0.48 W/(m K).", "By the fitted force constants, the lowest optical mode at Γ is 110 cm⁻¹, moving the atoms mostly along b, with 64% of its kinetic energy on Sr and 33% on O (32% on O2); and the lowest mode of the waves that double the cell, at q = (0, 0, 1/2), is 70 cm⁻¹, with 44% of its kinetic energy on Sr, 29% on O (16% on O1 and 13% on O2) and 21% on Mn. A mode can be low because its atoms are heavy, so these shares needn't show which atom is held most loosely.", "At 600 K its phonons are strongly damped. Heat then also shifts their frequencies, which is left out, and can change the value by a third or more.", "A separate calculation of its harmonic spectrum, by frozen waves, found no imaginary mode at its own wavevectors."]}, "run_times": {"this_property": ["Drawing of randomly displaced supercells: 2 s on 4 vCPUs (Intel Xeon).", "r²SCAN+U single point, 68 runs (spin-polarised): from 12 s (66 atoms, 4 k-points) to 53 s (110 atoms, 2×2×2 k-mesh) on 16 vCPUs (AMD EPYC), summing to 25 min.", "PBEsol+U single point, 2 runs (22 atoms, spin-polarised): 8 s (48 k-points) and 17 s (144 k-points) on 16 vCPUs (AMD EPYC).", "PBEsol+U relaxation (22 atoms, 48 k-points, spin-polarised, 7 steps): 16 s on 16 vCPUs (AMD EPYC).", "PBEsol+U single point with band energies, 2 runs (22 atoms, 144 k-points, spin-polarised): 12 s (bands at 59 k-points) and 25 s (bands at 145 k-points) on 16 vCPUs (AMD EPYC).", "PBEsol+U DFPT permittivity and Born charges with their ground state (22 atoms, 48 k-points, further k-points of its own for the field's response, spin-polarised): 41 s on 16 vCPUs (AMD EPYC).", "phono3py and FourPhonon, phonon Boltzmann transport with three-phonon scattering and randomly sampled four-phonon processes, after a fit of force constants to given forces (11 atoms, 810 three-phonon q-points): 7.0 min on 16 vCPUs (AMD EPYC).", "Together these used 8.9 vCPU-hours."]}}